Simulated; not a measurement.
{"series": "on bare Ir(111): MCl₅ dissociates at its bond to Cl", "what_changes": "the central atom M", "about": "These values are gathered from the members' own records, and the series may have further members that aren't given here. A pair of members is compared in the methods that have both. The methods disagree on it if two put it in opposite orders, each by more than any stated margin, and it's otherwise too close to tell if one is within that margin. Signs are counted likewise. A percentage is null where the mean size is within the margin. Agreement between methods doesn't show that they're right.", "quantities": [{"quantity": "the barrier from the lowest earlier minimum on the surface to the saddle, in eV", "methods_and_checks": ["Plane-wave PAW DFT on slabs in the DFT code, with no zero-point terms. A learned potential proposed the structures, r²SCAN+rVV10 converged them, and any other method is a single point on those. This sort of step missed our check against measurements. Against 10 barriers from the gas to the dissociation of H₂, CH₄ and NH₃ on elemental metals, derived from experiments, r²SCAN+rVV10 was off by 0.34 eV on average (55% of their mean size), and too low in 9. Of 24 differences over 0.3 eV between those cases, r²SCAN+rVV10 had the right sign in 24, and was off by 0.26 eV (35%) on average. Most of the references are for a rigid face, where ours relaxes. That of H₂ on Ru is on the way in from the gas, where ours is a later saddle. No precursor was checked. RPBE has no dispersion term, so can put a state that dispersion binds, as it does a large adsorbed molecule, far too high. The methods' agreement is therefore also counted without it."], "members": [{"member": "Mo", "r²SCAN+rVV10": 0.12, "rev-vdW-DF2": 0.15, "RPBE": 0.15}, {"member": "Ta", "r²SCAN+rVV10": 0.23, "rev-vdW-DF2": 0.25, "RPBE": 0.21}, {"member": "W", "r²SCAN+rVV10": 0.19, "rev-vdW-DF2": 0.26, "RPBE": 0.24}], "agreement": {"margin": 0.03, "all methods but RPBE": {"on_each_member's_sign": {"agree": 3, "disagree": 0}, "on_each_pair's_order": {"agree": 2, "disagree": 0, "too_close_to_tell": 1}}, "all methods": {"on_each_member's_sign": {"agree": 3, "disagree": 0}, "on_each_pair's_order": {"agree": 2, "disagree": 0, "too_close_to_tell": 1}}, "rev-vdW-DF2 against r²SCAN+rVV10": {"on_each_member's_sign": {"agree": 3, "disagree": 0}, "on_each_pair's_order": {"agree": 2, "disagree": 0, "too_close_to_tell": 1}, "mean_difference": 0.04, "mean_absolute_difference_as_percent_of_the_mean_size": 22.2, "mean_absolute_difference_in_changes_between_members_as_percent_of_their_mean_size": 45.5}, "RPBE against r²SCAN+rVV10": {"on_each_member's_sign": {"agree": 3, "disagree": 0}, "on_each_pair's_order": {"agree": 2, "disagree": 0, "too_close_to_tell": 1}, "mean_difference": 0.02, "mean_absolute_difference_as_percent_of_the_mean_size": 18.5, "mean_absolute_difference_in_changes_between_members_as_percent_of_their_mean_size": 63.6}}}, {"quantity": "the largest rise on the whole way from the reactants to the products, any desorption included, in eV", "methods_and_checks": ["Plane-wave PAW DFT on slabs in the DFT code, with no zero-point terms. A learned potential proposed the structures, r²SCAN+rVV10 converged them, and any other method is a single point on those. This sort of step missed our check against measurements. Against 10 barriers from the gas to the dissociation of H₂, CH₄ and NH₃ on elemental metals, derived from experiments, r²SCAN+rVV10 was off by 0.34 eV on average (55% of their mean size), and too low in 9. Of 24 differences over 0.3 eV between those cases, r²SCAN+rVV10 had the right sign in 24, and was off by 0.26 eV (35%) on average. Most of the references are for a rigid face, where ours relaxes. That of H₂ on Ru is on the way in from the gas, where ours is a later saddle. No precursor was checked. RPBE has no dispersion term, so can put a state that dispersion binds, as it does a large adsorbed molecule, far too high. The methods' agreement is therefore also counted without it."], "members": [{"member": "Mo", "r²SCAN+rVV10": 0.12, "rev-vdW-DF2": 0.15, "RPBE": 0.15}, {"member": "Ta", "r²SCAN+rVV10": 0.23, "rev-vdW-DF2": 0.25, "RPBE": 0.21}, {"member": "W", "r²SCAN+rVV10": 0.19, "rev-vdW-DF2": 0.26, "RPBE": 0.24}], "agreement": {"margin": 0.03, "all methods but RPBE": {"on_each_member's_sign": {"agree": 3, "disagree": 0}, "on_each_pair's_order": {"agree": 2, "disagree": 0, "too_close_to_tell": 1}}, "all methods": {"on_each_member's_sign": {"agree": 3, "disagree": 0}, "on_each_pair's_order": {"agree": 2, "disagree": 0, "too_close_to_tell": 1}}, "rev-vdW-DF2 against r²SCAN+rVV10": {"on_each_member's_sign": {"agree": 3, "disagree": 0}, "on_each_pair's_order": {"agree": 2, "disagree": 0, "too_close_to_tell": 1}, "mean_difference": 0.04, "mean_absolute_difference_as_percent_of_the_mean_size": 22.2, "mean_absolute_difference_in_changes_between_members_as_percent_of_their_mean_size": 45.5}, "RPBE against r²SCAN+rVV10": {"on_each_member's_sign": {"agree": 3, "disagree": 0}, "on_each_pair's_order": {"agree": 2, "disagree": 0, "too_close_to_tell": 1}, "mean_difference": 0.02, "mean_absolute_difference_as_percent_of_the_mean_size": 18.5, "mean_absolute_difference_in_changes_between_members_as_percent_of_their_mean_size": 63.6}}}, {"quantity": "the saddle's energy from the gas, in eV", "methods_and_checks": ["Plane-wave PAW DFT on slabs in the DFT code, with no zero-point terms. A learned potential proposed the structures, r²SCAN+rVV10 converged them, and any other method is a single point on those. This sort of step missed our check against measurements. Against 10 barriers from the gas to the dissociation of H₂, CH₄ and NH₃ on elemental metals, derived from experiments, r²SCAN+rVV10 was off by 0.34 eV on average (55% of their mean size), and too low in 9. Of 24 differences over 0.3 eV between those cases, r²SCAN+rVV10 had the right sign in 24, and was off by 0.26 eV (35%) on average. Most of the references are for a rigid face, where ours relaxes. That of H₂ on Ru is on the way in from the gas, where ours is a later saddle. No precursor was checked. RPBE has no dispersion term, so can put a state that dispersion binds, as it does a large adsorbed molecule, far too high. The methods' agreement is therefore also counted without it."], "members": [{"member": "Mo", "r²SCAN+rVV10": -4.04, "rev-vdW-DF2": -3.32, "RPBE": -1.11}, {"member": "Ta", "r²SCAN+rVV10": -2.61, "rev-vdW-DF2": -1.98, "RPBE": 0.19}, {"member": "W", "r²SCAN+rVV10": -3.57, "rev-vdW-DF2": -2.96, "RPBE": -0.7}], "agreement": {"margin": 0.03, "all methods but RPBE": {"on_each_member's_sign": {"agree": 3, "disagree": 0}, "on_each_pair's_order": {"agree": 3, "disagree": 0}}, "all methods": {"on_each_member's_sign": {"agree": 2, "disagree": 1}, "on_each_pair's_order": {"agree": 3, "disagree": 0}}, "rev-vdW-DF2 against r²SCAN+rVV10": {"on_each_member's_sign": {"agree": 3, "disagree": 0}, "on_each_pair's_order": {"agree": 3, "disagree": 0}, "mean_difference": 0.653, "mean_absolute_difference_as_percent_of_the_mean_size": 19.2, "mean_absolute_difference_in_changes_between_members_as_percent_of_their_mean_size": 7.7}, "RPBE against r²SCAN+rVV10": {"on_each_member's_sign": {"agree": 2, "disagree": 1}, "on_each_pair's_order": {"agree": 3, "disagree": 0}, "mean_difference": 2.87, "mean_absolute_difference_as_percent_of_the_mean_size": 84.1, "mean_absolute_difference_in_changes_between_members_as_percent_of_their_mean_size": 9.1}}}, {"quantity": "the adsorption energy, in eV", "methods_and_checks": ["Plane-wave PAW DFT on slabs in the DFT code, with no zero-point terms. A learned potential proposed the structures, r²SCAN+rVV10 converged them, and any other method is a single point on those. This sort of step missed our check against measurements. Against 10 barriers from the gas to the dissociation of H₂, CH₄ and NH₃ on elemental metals, derived from experiments, r²SCAN+rVV10 was off by 0.34 eV on average (55% of their mean size), and too low in 9. Of 24 differences over 0.3 eV between those cases, r²SCAN+rVV10 had the right sign in 24, and was off by 0.26 eV (35%) on average. Most of the references are for a rigid face, where ours relaxes. That of H₂ on Ru is on the way in from the gas, where ours is a later saddle. No precursor was checked. RPBE has no dispersion term, so can put a state that dispersion binds, as it does a large adsorbed molecule, far too high. The methods' agreement is therefore also counted without it."], "members": [{"member": "Mo", "r²SCAN+rVV10": -4.16, "rev-vdW-DF2": -3.47, "RPBE": -1.26}, {"member": "Ta", "r²SCAN+rVV10": -2.85, "rev-vdW-DF2": -2.23, "RPBE": -0.02}, {"member": "W", "r²SCAN+rVV10": -3.77, "rev-vdW-DF2": -3.22, "RPBE": -0.94}], "agreement": {"margin": 0.03, "all methods but RPBE": {"on_each_member's_sign": {"agree": 3, "disagree": 0}, "on_each_pair's_order": {"agree": 3, "disagree": 0}}, "all methods": {"on_each_member's_sign": {"agree": 2, "disagree": 0, "too_close_to_tell": 1}, "on_each_pair's_order": {"agree": 3, "disagree": 0}}, "rev-vdW-DF2 against r²SCAN+rVV10": {"on_each_member's_sign": {"agree": 3, "disagree": 0}, "on_each_pair's_order": {"agree": 3, "disagree": 0}, "mean_difference": 0.62, "mean_absolute_difference_as_percent_of_the_mean_size": 17.3, "mean_absolute_difference_in_changes_between_members_as_percent_of_their_mean_size": 10.7}, "RPBE against r²SCAN+rVV10": {"on_each_member's_sign": {"agree": 2, "disagree": 0, "too_close_to_tell": 1}, "on_each_pair's_order": {"agree": 3, "disagree": 0}, "mean_difference": 2.85, "mean_absolute_difference_as_percent_of_the_mean_size": 79.4, "mean_absolute_difference_in_changes_between_members_as_percent_of_their_mean_size": 5.3}}}, {"quantity": "the reaction energy, in eV", "methods_and_checks": ["Plane-wave PAW DFT on slabs in the DFT code, with no zero-point terms. A learned potential proposed the structures, r²SCAN+rVV10 converged them, and any other method is a single point on those. This sort of step missed our check against measurements. Against 10 barriers from the gas to the dissociation of H₂, CH₄ and NH₃ on elemental metals, derived from experiments, r²SCAN+rVV10 was off by 0.34 eV on average (55% of their mean size), and too low in 9. Of 24 differences over 0.3 eV between those cases, r²SCAN+rVV10 had the right sign in 24, and was off by 0.26 eV (35%) on average. Most of the references are for a rigid face, where ours relaxes. That of H₂ on Ru is on the way in from the gas, where ours is a later saddle. No precursor was checked. RPBE has no dispersion term, so can put a state that dispersion binds, as it does a large adsorbed molecule, far too high. The methods' agreement is therefore also counted without it."], "members": [{"member": "Mo", "r²SCAN+rVV10": -4.46, "rev-vdW-DF2": -3.65, "RPBE": -1.45}, {"member": "Ta", "r²SCAN+rVV10": -3.13, "rev-vdW-DF2": -2.41, "RPBE": -0.21}, {"member": "W", "r²SCAN+rVV10": -3.97, "rev-vdW-DF2": -3.31, "RPBE": -1.03}], "agreement": {"margin": 0.03, "all methods but RPBE": {"on_each_member's_sign": {"agree": 3, "disagree": 0}, "on_each_pair's_order": {"agree": 3, "disagree": 0}}, "all methods": {"on_each_member's_sign": {"agree": 3, "disagree": 0}, "on_each_pair's_order": {"agree": 3, "disagree": 0}}, "rev-vdW-DF2 against r²SCAN+rVV10": {"on_each_member's_sign": {"agree": 3, "disagree": 0}, "on_each_pair's_order": {"agree": 3, "disagree": 0}, "mean_difference": 0.73, "mean_absolute_difference_as_percent_of_the_mean_size": 18.9, "mean_absolute_difference_in_changes_between_members_as_percent_of_their_mean_size": 11.3}, "RPBE against r²SCAN+rVV10": {"on_each_member's_sign": {"agree": 3, "disagree": 0}, "on_each_pair's_order": {"agree": 3, "disagree": 0}, "mean_difference": 2.96, "mean_absolute_difference_as_percent_of_the_mean_size": 76.7, "mean_absolute_difference_in_changes_between_members_as_percent_of_their_mean_size": 6.8}}}]}